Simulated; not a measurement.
{"formula": "Fe4As3", "space_group": "C2/m", "property": "relaxed structure and formation energy", "method": {"name": "r²SCAN", "program": "dft", "known_error": "On magnetic metals in our tests, it missed measured formation enthalpies by 0.08 eV per atom and volumes by 2% on average. Its competing phases and elements may have used any of our builds. Put on one zero, their energies agreed within 0.13 meV per atom in nine of ten, but about one magnetic run in fifty ended in another state."}, "notes": ["A learned potential took the relaxation's first steps, and DFT finished it. No distortion of lower symmetry was looked for, except any that an order of spins or orbitals brings, so the crystal may be unstable against one.", "The hull is built from a list of measured and predicted phases of these elements, in the same method. Most of those were relaxed by a learned potential and then loosely by DFT, which in a few left the potential's cell as it was.", "In our tests the cohesive energies of 22 transition metals missed by 0.4 eV per atom on average, and a compound carries its elements' errors in proportion.", "The states at the Fermi level are averaged over about 0.1 eV.", "A label such as Fe1 counts that element's sites, in the structure's order.", "Our list of phases has no other structure of this formula, so none was compared.", "r²SCAN puts the magnetic metals Cr, Fe and Co too low in energy beside many of their compounds, so one that has been made can seem unstable, most of all where that element is among its competing phases. In our tests, the formation energies of CoSb, Co₂P, Zr₂Co, HfCo₂, FeGe, FeSi and Cr₃Si lay about 0.1 to 0.2 eV per atom above measured ones, but those of Pt's alloys with Cr or Fe (CrPt₃, FePt, FePt₃ and Fe₃Pt) lay about as far below.", "r²SCAN can give a metal moments that are too large, or that the real one lacks, and can choose the wrong order."], "values": {"formation_energy_eV_per_atom": -0.029, "energy_above_hull_meV_per_atom": 64, "cohesive_energy_eV_per_atom": 3.92, "band_gap_eV": 0.0, "states_at_fermi_level_per_eV_per_atom": 0.58, "unenhanced_sommerfeld_coefficient_mJ_per_K2_per_mol_of_atoms": 1.37, "density_g_per_cm3": 7.35, "volume_Å3_per_atom": 14.47, "magnetic_order": "antiferromagnetic", "kind_of_order_is_decided_in_this_method": true, "net_moment_μB_per_formula_unit": 0.0, "dimensions_of_bonding": 3, "is_polar": false, "nearest_neighbours_Å": {"Fe–As": 2.47}, "neighbours": {"Fe1": "6 As (2 at 2.48 and 4 at 2.49 Å) and 2 Fe at 2.56 Å [FeAs₆ octahedron, angles 82 to 98°]", "Fe2": "4 As (2 at 2.53 and 2 at 2.60 Å) and 8 Fe (4 at 2.54 and 4 at 2.64 Å)", "Fe3": "6 As (1 at 2.47, 3 at 2.48 and 2 at 2.58 Å) and 2 Fe at 2.56 Å [FeAs₆ octahedron, angles 81 to 99°]", "Fe4": "5 As (1 at 2.48, 2 at 2.51 and 2 at 2.66 Å) and 4 Fe (2 at 2.54, 1 at 2.55 and 1 at 2.80 Å)", "Fe5": "5 As (3 at 2.47 and 2 at 2.51 Å) and 5 Fe at 2.55 to 2.80 Å", "As1": "7 Fe at 2.47 to 2.60 Å", "As2": "8 Fe at 2.48 to 2.66 Å", "As3": "6 Fe (1 at 2.47, 3 at 2.48 and 2 at 2.49 Å)"}, "lowest_mixture_of_other_formulas": [{"formula": "FeAs", "space_group": "Pnma", "share_of_atoms": 0.835, "formation_energy_eV_per_atom": -0.105, "structure_is_from": "the Materials Project"}, {"formula": "Fe14As", "space_group": "P-1", "share_of_atoms": 0.165, "formation_energy_eV_per_atom": -0.029, "structure_is_from": "our own calculations"}], "energy_above_that_mixture_meV_per_atom": 64}, "structure": {"cell": {"a": 12.184, "b": 3.545, "c": 9.808, "beta": 106.98}, "sites": [["Fe", "2a", 0, 0, 0], ["Fe", "2c", 0, 0, 0.5], ["Fe", "4i", 0.2113, 0, 0.149], ["Fe", "4i", 0.3678, 0, 0.5517], ["Fe", "4i", 0.4235, 0, 0.2942], ["As", "4i", 0.0557, 0, 0.2637], ["As", "4i", 0.2057, 0, 0.6574], ["As", "4i", 0.3658, 0, 0.0306]], "relaxed_in": "r²SCAN", "before_relaxation": {"source": "a guess, made by putting other elements into another crystal's structure, and relaxing or resizing it with learned potentials", "space_group": "C2/m", "cell": {"a": 12.325, "b": 3.587, "c": 9.72, "beta": 106.51}, "sites": [["Fe", "2a", 0, 0, 0], ["Fe", "2c", 0, 0, 0.5], ["Fe", "4i", 0.2101, 0, 0.1509], ["Fe", "4i", 0.3693, 0, 0.5473], ["Fe", "4i", 0.4205, 0, 0.3057], ["As", "4i", 0.0515, 0, 0.2656], ["As", "4i", 0.2078, 0, 0.6532], ["As", "4i", 0.3675, 0, 0.0334]]}}, "notes_on_the_results": {"notes": ["Through its 4 to 6 As, each Fe shares faces with 0 to 2 Fe, edges with 6 to 11 Fe, and corners with 10 to 15 Fe (Fe–As–Fe 119 to 176°).", "The formation energy is relative to ferromagnetic bcc Fe and black As (not its usual form)."]}, "run_times": {"relaxation_and_ground_state": ["The learned potential PET-OMat, first guess at the structure, which DFT may not use (14 atoms): 9 s on 4 vCPUs (Intel Xeon).", "r²SCAN single point, 2 runs (14 atoms): 34 s (180 k-points, light settings) and 46 s (60 k-points, spin-polarised) on 4 vCPUs (Intel Xeon).", "r²SCAN single point, 61 runs (spin-polarised): from 9 s (14 atoms, 180 k-points, light settings) to 94 s (28 atoms, 216 k-points) on 16 vCPUs, summing to 30 min.", "r²SCAN relaxation, 14 runs (spin-polarised): from 25 s (14 atoms, 225 k-points, 3 steps) to 5.9 min (56 atoms, 48 k-points, 11 steps) on 16 vCPUs, summing to 22 min.", "r²SCAN single point with band energies (28 atoms, 216 k-points, bands at 183 k-points, spin-polarised): 3.1 min on 16 vCPUs (Intel Xeon).", "Together these used 15 vCPU-hours."]}}